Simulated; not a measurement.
{"formula": "Pr2O3", "space_group": "P-3m1", "property": "the gap in a hybrid that is tuned to an exact condition in this crystal", "method": {"name": "an optimally tuned hybrid, starting from the crystal as relaxed in r²SCAN", "program": "Our DFT code; Quantum ESPRESSO 7.5 and the patched development version 8.0dev_s227 for the tuning; Wannier90 4.0.3", "run_in": "an optimally tuned hybrid", "in_general": "It is a PBE-based variant of Wing et al.'s hybrid (arXiv:2012.03278). Exact exchange has a share 1/ε∞ at long range. At short range it is tuned until removing an electron from a valence Wannier function costs its level's depth. Elements beyond Ni bring spin–orbit coupling. On 16 simple solids' measured cells, ours missed measured gaps by 0.13 eV on average, 0.4 at worst, allowing for omitted zero-point motion. Quantum ESPRESSO gives the energies, Wannier90 the function, pydefect the images' term and our DFT code the bands. Our own scripts find the share and the function's level and spread, and take spin–orbit coupling and off-mesh edges from a simpler hybrid.", "caveats": ["With r²SCAN's permittivity in place of a hybrid's, this version's gaps lay 0.1 eV under the published method's on average in 16 solids, and 0.3 eV under at most.", "A structure of 1926 has it in P321. This is the accepted one, in P-3m1.", "Our PAW files hold the 4f electrons of Pr in the core, as those of a trivalent ion, so its 4f moments and levels are left out unless a method treats that shell by name."]}, "notes": ["The crystal as relaxed in r²SCAN was calculated, with no atom moved, in a hybrid based on PBE whose share of exact exchange changes smoothly with the distance between electrons, from one value to another, and is half-way at 1.3 Å. That distance, set by a range parameter of 0.2 per bohr, is held fixed. Quantum ESPRESSO and Wannier90 tuned the share, and our DFT code gave the bands.", "The share at short range was tuned on a Wannier function of the topmost isolated valence bands (9 per formula unit), the one whose mean level was highest in a first trial. Its centre is at O, and its spread is 1.44 Å².", "The 4f electrons of Pr are held in the core, so this is the gap between the other bands, and any 4f level inside it is missed. The hybrid's stated error wasn't measured on such crystals.", "Our DFT code can't include spin–orbit coupling with that core."], "values": {"band_gap_by_the_optimally_tuned_hybrid_in_eV": 5.72, "excess_of_the_least_direct_gap_over_the_band_gap_by_the_optimally_tuned_hybrid_in_eV": 0.36, "tuned_share_of_exact_exchange_at_short_range_in_%": 23, "spread_of_the_Wannier_function_that_it's_tuned_on_in_Å²": 1.44}, "structure": {"cell": {"a": 3.895, "c": 6.087}, "sites": [["Pr", "2d", "1/3", "2/3", 0.2475], ["O", "1a", 0, 0, 0], ["O", "2d", "1/3", "2/3", 0.6453]], "relaxed_in": "r²SCAN", "starting_structure": "a calculated one from the Materials Project"}, "notes_on_the_results": {"notes": ["At long range the share is 22.6%, the inverse of the electronic permittivity, which by perturbation theory in r²SCAN is 4.42, the mean of the principal values 4.33, 4.47 and 4.47.", "In exact theory, taking an electron out of the highest filled level costs just that level's depth. A solid's bands are too spread out to show whether a hybrid obeys this, so it is asked of the function. In a cell of 40 atoms, with 0.54 eV added for the hole's periodic images, taking the electron out cost 0.08 eV more than the depth at a share of 21%, and 0.24 eV less than the depth at a share of 29%. A straight line through those gives the tuned share, 23.0%. An error of a tenth in the images' term would move that by 1.4 points.", "Band gap in the tuned hybrid, without spin–orbit coupling: 5.72 eV, indirect, from Γ to K. The least direct gap is 6.09 eV, at K."]}, "run_times": {"this_calculation": ["Our DFT code, r²SCAN DFPT permittivity and Born charges with their ground state (5 atoms, 144 k-points, 144-point k-mesh for the field's response in a reduced basis): 50 s on 4 vCPUs (AMD EPYC).", "pydefect, image-charge correction: 2 s on 4 vCPUs (AMD EPYC).", "Our DFT code, PBE-based global hybrid single point with band energies (5 atoms, 75 k-points, bands at 8 k-points): 30 s on 16 vCPUs (Intel Xeon).", "Our DFT code, range-separated hybrid single point (5 atoms, 75 k-points): 4 s on 16 vCPUs (AMD EPYC)."]}}